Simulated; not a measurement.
{"material": "amorphous La₀.₆Ca₀.₄O₁.₃ on Ge", "family": "amorphous insulators on silicon, germanium and other cubic channels", "design": {"channel": "Ge", "host": "La", "guest": "Ca", "share": 0.4, "nitrogen": 0}, "what": "one periodic stack of amorphous La₀.₆Ca₀.₄O₁.₃ and Ge(001), with two interfaces", "formula": "Ca20La30Ge88O81", "method": "A stack is periodic, with two abrupt interfaces on Ge(001), and has no native oxide, interlayer, hydrogen or fixed charge. The insulator has just enough extra anions to take the electrons of the faces' cut bonds. The insulator was melted and quenched between the faces by the learned potential PET-MAD, with every mass set to 25 u, under restraints that keep the channel whole, its back bonds free of anions, the anions apart and the film unpolarised. Then r²SCAN relaxed it for up to about eight steps at one k-point, with the channel's inner planes held, and lined up the two sides by the potentials at their atoms. The insulator's edges are medians over 6 cells of the glass alone, which PET-MAD quenched and r²SCAN relaxed. They are from PBE0 with 1/ε∞ of exact exchange, in one snapshot of PET-MAD's zero-point and 300 K vibrations. The channel's edges are HSE06's at r²SCAN's lattice, with the valence edge raised as spin–orbit coupling raises r²SCAN's. The code is our DFT code, but for the channel's lattice and spin–orbit shift and the glass's ε∞, which are VASP's.", "check_against_measurements": {"summary": "This method failed its check, against internal photoemission from one group on 12 channels and photoemission from seven groups on silicon. Between channels, a change in the insulator's conduction edge over the channel's valence edge was 0.68 eV off (root mean square), where 0.5 was allowed and predicting no change gives 0.70. A change of insulator was 0.69 eV off for electrons, against 0.64, and 0.87 for holes, against 0.92. Without silica, both were about twice as far off as predicting no change. Against internal photoemission, the conduction edges of insulators other than silica lay 0.5 eV too low on silicon, on average, and 0.5 eV too high on germanium. Barriers for holes were 0.7 eV too high on average, and Al₂O₃'s and HfO₂'s on silicon 0.9 to 2.3 eV too high. Nine of the alloy channels weren't compared, SiGe among them. The channel's gap, which the barrier for electrons subtracts, is unchecked, as are the density, the permittivity and the bonds.", "properties": {}}, "caveats": ["The potential feels no long-range field, and it sets where the ions near the interface end up, and so the interface's dipole. Melting eight pairs again in r²SCAN moved their mean barriers by up to 0.7 eV, and the standard errors leave that out.", "A stack has a gap if r²SCAN gives it over 0.3 eV at its one k-point. The others are averaged in, and the mean is unsound if they are the majority.", "By our own rule, a cell is partly crystallised if its cations' strongest Bragg peak is over half a perfect crystal's. Glassy ones have 0.15 to 0.4 of it, and some lie between.", "The hybrid's gaps of these glasses can miss those of real films by about 2 eV either way. Silica's is 9.9 eV against a measured 8.9 (Afanas'ev and Stesmans, 2000)."], "against_photoemission": "This very pair wasn't compared. In the check's Hf₂La₂O₇ on Ge, the insulator's conduction edge over the channel's valence edge is 0.71 eV above one group's measured value, and the barrier for holes is 0.65 eV below what follows from that group's gap of the insulator. This design may miss by another amount.", "this_stack": {"electron_barrier_ev": 2.82, "hole_barrier_ev": 1.546, "r2scan_gap_at_one_k_point_ev": 0.245}, "mean_of_all_stacks": {"electron_barrier_ev": 2.456, "hole_barrier_ev": 1.91, "percent_with_a_gap": 80.0}, "partly_crystallised": false, "strongest_bragg_peak_of_the_cations": 0.261, "mean_atom_of_the_channel_faces": {"bonds_to_insulator_anions": 1.875, "bonds_to_insulator_cations": 0.0, "bonds_along_the_face": 0.125, "share_with_under_four_bonds": 0.0}, "largest_force_left_ev_angstrom": 0.593, "quench_ps": 13.8, "structure_from_learned_potential": {"lattice_angstrom": [[11.361, 0.0, 0.0], [0.0, 11.361, 0.0], [0.0, 0.0, 34.601]], "sites_fractional": [["Ge", 0.0204, 0.0183, 0.4131], ["Ge", 0.2336, 0.2289, 0.4146], ["Ge", 0.9859, 0.4989, 0.4143], ["Ge", 0.2613, 0.7729, 0.4082], ["Ge", 0.4883, 0.9884, 0.4114], ["Ge", 0.7812, 0.2794, 0.415], ["Ge", 0.514, 0.5243, 0.4099], ["Ge", 0.7478, 0.7302, 0.41], ["Ge", 0.1246, 0.3758, 0.3745], ["Ge", 0.3765, 0.1286, 0.3705], ["Ge", 0.1237, 0.8828, 0.3682], ["Ge", 0.3723, 0.6282, 0.3694], ["Ge", 0.6299, 0.3772, 0.3723], ["Ge", 0.8834, 0.1348, 0.3727], ["Ge", 0.6355, 0.879, 0.3721], ["Ge", 0.8799, 0.6216, 0.3676], ["Ge", 0.0039, 0.255, 0.3296], ["Ge", 0.2522, 0.0045, 0.3281], ["Ge", 0.002, 0.7529, 0.3284], ["Ge", 0.2481, 0.4981, 0.3305], ["Ge", 0.5033, 0.2532, 0.33], ["Ge", 0.7559, 0.0072, 0.3309], ["Ge", 0.5037, 0.7547, 0.3298], ["Ge", 0.7497, 0.4991, 0.3283], ["Ge", 0.125, 0.125, 0.2873], ["Ge", 0.375, 0.375, 0.2873], ["Ge", 0.125, 0.625, 0.2873], ["Ge", 0.375, 0.875, 0.2873], ["Ge", 0.625, 0.125, 0.2873], ["Ge", 0.875, 0.375, 0.2873], ["Ge", 0.625, 0.625, 0.2873], ["Ge", 0.875, 0.875, 0.2873], ["Ge", 0.0, 0.0, 0.2463], ["Ge", 0.25, 0.25, 0.2463], ["Ge", 0.0, 0.5, 0.2463], ["Ge", 0.25, 0.75, 0.2463], ["Ge", 0.5, 0.0, 0.2463], ["Ge", 0.75, 0.25, 0.2463], ["Ge", 0.5, 0.5, 0.2463], ["Ge", 0.75, 0.75, 0.2463], ["Ge", 0.125, 0.375, 0.2052], ["Ge", 0.375, 0.125, 0.2052], ["Ge", 0.125, 0.875, 0.2052], ["Ge", 0.375, 0.625, 0.2052], ["Ge", 0.625, 0.375, 0.2052], ["Ge", 0.875, 0.125, 0.2052], ["Ge", 0.625, 0.875, 0.2052], ["Ge", 0.875, 0.625, 0.2052], ["Ge", 0.0, 0.25, 0.1642], ["Ge", 0.25, 0.0, 0.1642], ["Ge", 0.0, 0.75, 0.1642], ["Ge", 0.25, 0.5, 0.1642], ["Ge", 0.5, 0.25, 0.1642], ["Ge", 0.75, 0.0, 0.1642], ["Ge", 0.5, 0.75, 0.1642], ["Ge", 0.75, 0.5, 0.1642], ["Ge", 0.125, 0.125, 0.1231], ["Ge", 0.375, 0.375, 0.1231], ["Ge", 0.125, 0.625, 0.1231], ["Ge", 0.375, 0.875, 0.1231], ["Ge", 0.625, 0.125, 0.1231], ["Ge", 0.875, 0.375, 0.1231], ["Ge", 0.625, 0.625, 0.1231], ["Ge", 0.875, 0.875, 0.1231], ["Ge", 0.002, 0.9954, 0.0828], ["Ge", 0.252, 0.254, 0.0818], ["Ge", 0.9978, 0.5016, 0.0819], ["Ge", 0.2608, 0.7414, 0.0808], ["Ge", 0.4993, 0.9964, 0.0823], ["Ge", 0.7597, 0.2448, 0.084], ["Ge", 0.4991, 0.4976, 0.0789], ["Ge", 0.7512, 0.7534, 0.0816], ["Ge", 0.1244, 0.3785, 0.0408], ["Ge", 0.3844, 0.1317, 0.0427], ["Ge", 0.1399, 0.8778, 0.0453], ["Ge", 0.3735, 0.6176, 0.0323], ["Ge", 0.6418, 0.3703, 0.0439], ["Ge", 0.8762, 0.1179, 0.042], ["Ge", 0.6274, 0.8782, 0.0394], ["Ge", 0.8833, 0.6369, 0.0411], ["Ge", 0.0274, 0.2212, 0.0032], ["Ge", 0.2487, 0.0143, 0.0039], ["Ge", 0.0228, 0.7598, 0.0023], ["Ge", 0.2024, 0.5203, 0.9925], ["Ge", 0.5516, 0.2154, 0.0059], ["Ge", 0.7077, 0.0459, 0.0012], ["Ge", 0.5381, 0.7255, 0.9965], ["Ge", 0.7561, 0.5075, 0.0035], ["O", 0.4962, 0.3049, 0.5222], ["O", 0.5047, 0.2771, 0.9631], ["Ca", 0.9503, 0.0413, 0.9427], ["O", 0.9206, 0.7026, 0.5325], ["Ca", 0.0731, 0.5931, 0.5564], ["Ca", 0.2522, 0.4645, 0.8897], ["La", 0.6866, 0.4516, 0.7431], ["O", 0.6212, 0.3017, 0.7849], ["O", 0.202, 0.6809, 0.602], ["O", 0.1682, 0.8674, 0.5299], ["La", 0.4363, 0.179, 0.9098], ["La", 0.1243, 0.0245, 0.5738], ["O", 0.2794, 0.9307, 0.6188], ["Ca", 0.7089, 0.337, 0.8443], ["La", 0.1301, 0.1321, 0.7375], ["O", 0.9657, 0.4373, 0.5333], ["La", 0.2203, 0.7801, 0.6618], ["La", 0.4126, 0.3189, 0.8146], ["O", 0.8369, 0.4929, 0.6948], ["Ca", 0.9833, 0.5355, 0.7349], ["O", 0.1546, 0.5954, 0.7617], ["La", 0.3747, 0.8386, 0.9104], ["La", 0.057, 0.7957, 0.8973], ["O", 0.5087, 0.9976, 0.8901], ["La", 0.5837, 0.8801, 0.6534], ["La", 0.5304, 0.624, 0.8211], ["O", 0.6858, 0.2661, 0.6996], ["O", 0.4733, 0.4774, 0.4561], ["O", 0.1963, 0.7695, 0.4536], ["Ca", 0.3488, 0.2403, 0.5607], ["Ca", 0.544, 0.9881, 0.5336], ["O", 0.9611, 0.2407, 0.9583], ["O", 0.414, 0.8011, 0.6905], ["O", 0.7353, 0.8357, 0.6912], ["O", 0.0204, 0.726, 0.6899], ["O", 0.8766, 0.395, 0.4343], ["O", 0.6215, 0.6453, 0.7591], ["La", 0.2565, 0.4125, 0.7284], ["Ca", 0.433, 0.6438, 0.7286], ["O", 0.5436, 0.7618, 0.9473], ["O", 0.0507, 0.3491, 0.7309], ["O", 0.0112, 0.5737, 0.4575], ["Ca", 0.8928, 0.2904, 0.6881], ["O", 0.024, 0.7642, 0.8295], ["La", 0.2205, 0.6561, 0.822], ["O", 0.4394, 0.8311, 0.5078], ["O", 0.2404, 0.6911, 0.8912], ["O", 0.0936, 0.511, 0.8516], ["O", 0.8079, 0.4765, 0.9574], ["O", 0.9633, 0.9701, 0.4572], ["O", 0.8878, 0.3963, 0.8672], ["O", 0.2448, 0.4233, 0.5465], ["O", 0.6763, 0.5327, 0.8554], ["O", 0.1416, 0.1081, 0.4317], ["O", 0.7284, 0.224, 0.4591], ["La", 0.9115, 0.6028, 0.6456], ["La", 0.898, 0.9411, 0.6738], ["Ca", 0.1157, 0.3338, 0.5047], ["O", 0.4216, 0.5939, 0.5805], ["La", 0.9172, 0.9736, 0.819], ["O", 0.284, 0.2741, 0.4602], ["La", 0.0784, 0.8106, 0.7529], ["O", 0.3815, 0.7698, 0.7856], ["Ca", 0.707, 0.8294, 0.7527], ["O", 0.2934, 0.5588, 0.6797], ["O", 0.6191, 0.6379, 0.4227], ["O", 0.7433, 0.0011, 0.6302], ["O", 0.5546, 0.8449, 0.5845], ["O", 0.9149, 0.9519, 0.887], ["O", 0.8609, 0.4834, 0.7838], ["Ca", 0.0067, 0.7803, 0.4778], ["O", 0.9845, 0.917, 0.6109], ["O", 0.9642, 0.1077, 0.7037], ["La", 0.8781, 0.591, 0.843], ["O", 0.3265, 0.9566, 0.9656], ["O", 0.5649, 0.9767, 0.7563], ["O", 0.1836, 0.4417, 0.9501], ["O", 0.8454, 0.2773, 0.6256], ["Ca", 0.5864, 0.7322, 0.4813], ["La", 0.5087, 0.2617, 0.4641], ["La", 0.6653, 0.1951, 0.6322], ["O", 0.5389, 0.2786, 0.8675], ["La", 0.5442, 0.1664, 0.7336], ["O", 0.2028, 0.9422, 0.8839], ["O", 0.0265, 0.1698, 0.5334], ["O", 0.8983, 0.8781, 0.7578], ["La", 0.2022, 0.096, 0.839], ["O", 0.0531, 0.4901, 0.6147], ["O", 0.3871, 0.0973, 0.8059], ["Ca", 0.865, 0.1061, 0.4974], ["O", 0.6358, 0.5928, 0.5218], ["O", 0.6338, 0.5999, 0.9895], ["O", 0.7197, 0.9202, 0.8297], ["La", 0.8201, 0.8662, 0.5745], ["O", 0.822, 0.7059, 0.8977], ["O", 0.3672, 0.5142, 0.8388], ["La", 0.2704, 0.4935, 0.6146], ["O", 0.791, 0.7461, 0.4584], ["Ca", 0.9676, 0.407, 0.9257], ["La", 0.0286, 0.3538, 0.8107], ["La", 0.2844, 0.9542, 0.484], ["O", 0.1243, 0.9844, 0.7868], ["O", 0.7541, 0.0108, 0.9543], ["O", 0.3186, 0.2072, 0.7109], ["La", 0.5155, 0.9484, 0.8225], ["O", 0.2831, 0.2632, 0.8739], ["O", 0.5246, 0.0676, 0.6739], ["O", 0.3444, 0.0521, 0.5394], ["O", 0.2156, 0.2904, 0.7892], ["Ca", 0.3736, 0.9186, 0.7404], ["O", 0.7712, 0.6999, 0.6128], ["O", 0.5291, 0.7712, 0.8648], ["La", 0.3456, 0.7971, 0.5683], ["O", 0.7434, 0.9986, 0.5318], ["O", 0.4985, 0.0459, 0.459], ["O", 0.4388, 0.4559, 0.7548], ["La", 0.7114, 0.8814, 0.8975], ["O", 0.9876, 0.8493, 0.9631], ["O", 0.1921, 0.9361, 0.7104], ["O", 0.1113, 0.6459, 0.9804], ["O", 0.1264, 0.104, 0.9866], ["O", 0.0012, 0.1628, 0.8252], ["O", 0.3815, 0.8738, 0.4217], ["Ca", 0.608, 0.6485, 0.5819], ["La", 0.831, 0.545, 0.5009], ["Ca", 0.0001, 0.3112, 0.5873], ["O", 0.4622, 0.2344, 0.614], ["Ca", 0.4335, 0.4941, 0.5227], ["O", 0.189, 0.1994, 0.6066], ["La", 0.335, 0.1191, 0.6483], ["Ca", 0.6771, 0.5878, 0.9195]]}, "structure_after_r2scan": {"lattice_angstrom": [[11.361, 0.0, 0.0], [0.0, 11.361, 0.0], [0.0, 0.0, 34.601]], "sites_fractional": [["Ge", 0.0145, 0.01, 0.4117], ["Ge", 0.2313, 0.2211, 0.4143], ["Ge", 0.9787, 0.4886, 0.4147], ["Ge", 0.2592, 0.7662, 0.4078], ["Ge", 0.4863, 0.9794, 0.4065], ["Ge", 0.7717, 0.2682, 0.4154], ["Ge", 0.5168, 0.5154, 0.4127], ["Ge", 0.7398, 0.7193, 0.4113], ["Ge", 0.1234, 0.3724, 0.3743], ["Ge", 0.3739, 0.1257, 0.3685], ["Ge", 0.12, 0.8751, 0.3672], ["Ge", 0.3743, 0.6204, 0.3706], ["Ge", 0.6285, 0.3742, 0.3718], ["Ge", 0.8773, 0.1283, 0.3715], ["Ge", 0.6341, 0.8687, 0.3701], ["Ge", 0.8748, 0.6161, 0.3677], ["Ge", 0.0012, 0.2516, 0.3302], ["Ge", 0.2484, 0.0004, 0.3283], ["Ge", 0.997, 0.7477, 0.3283], ["Ge", 0.2476, 0.4961, 0.3306], ["Ge", 0.5014, 0.2521, 0.3296], ["Ge", 0.7526, 0.0016, 0.33], ["Ge", 0.5002, 0.7483, 0.3299], ["Ge", 0.7474, 0.4956, 0.3282], ["Ge", 0.125, 0.125, 0.2873], ["Ge", 0.375, 0.375, 0.2873], ["Ge", 0.125, 0.625, 0.2873], ["Ge", 0.375, 0.875, 0.2873], ["Ge", 0.625, 0.125, 0.2873], ["Ge", 0.875, 0.375, 0.2873], ["Ge", 0.625, 0.625, 0.2873], ["Ge", 0.875, 0.875, 0.2873], ["Ge", 0.0, 0.0, 0.2463], ["Ge", 0.25, 0.25, 0.2463], ["Ge", 0.0, 0.5, 0.2463], ["Ge", 0.25, 0.75, 0.2463], ["Ge", 0.5, 0.0, 0.2463], ["Ge", 0.75, 0.25, 0.2463], ["Ge", 0.5, 0.5, 0.2463], ["Ge", 0.75, 0.75, 0.2463], ["Ge", 0.125, 0.375, 0.2052], ["Ge", 0.375, 0.125, 0.2052], ["Ge", 0.125, 0.875, 0.2052], ["Ge", 0.375, 0.625, 0.2052], ["Ge", 0.625, 0.375, 0.2052], ["Ge", 0.875, 0.125, 0.2052], ["Ge", 0.625, 0.875, 0.2052], ["Ge", 0.875, 0.625, 0.2052], ["Ge", 0.0, 0.25, 0.1642], ["Ge", 0.25, 0.0, 0.1642], ["Ge", 0.0, 0.75, 0.1642], ["Ge", 0.25, 0.5, 0.1642], ["Ge", 0.5, 0.25, 0.1642], ["Ge", 0.75, 0.0, 0.1642], ["Ge", 0.5, 0.75, 0.1642], ["Ge", 0.75, 0.5, 0.1642], ["Ge", 0.125, 0.125, 0.1231], ["Ge", 0.375, 0.375, 0.1231], ["Ge", 0.125, 0.625, 0.1231], ["Ge", 0.375, 0.875, 0.1231], ["Ge", 0.625, 0.125, 0.1231], ["Ge", 0.875, 0.375, 0.1231], ["Ge", 0.625, 0.625, 0.1231], ["Ge", 0.875, 0.875, 0.1231], ["Ge", 0.0009, 0.9967, 0.0825], ["Ge", 0.2511, 0.2535, 0.082], ["Ge", 0.9971, 0.5006, 0.082], ["Ge", 0.2586, 0.7436, 0.0817], ["Ge", 0.498, 0.9969, 0.0824], ["Ge", 0.7568, 0.2473, 0.0839], ["Ge", 0.4992, 0.4989, 0.0796], ["Ge", 0.7509, 0.752, 0.0814], ["Ge", 0.1224, 0.3767, 0.0407], ["Ge", 0.3828, 0.1324, 0.0422], ["Ge", 0.1375, 0.8767, 0.0444], ["Ge", 0.3734, 0.6212, 0.0344], ["Ge", 0.6364, 0.3707, 0.043], ["Ge", 0.8731, 0.1197, 0.0416], ["Ge", 0.6271, 0.879, 0.0397], ["Ge", 0.8804, 0.6319, 0.04], ["Ge", 0.0207, 0.2231, 0.0015], ["Ge", 0.2438, 0.0182, 0.0036], ["Ge", 0.0247, 0.7496, 0.0025], ["Ge", 0.2121, 0.5173, 0.9953], ["Ge", 0.5497, 0.215, 0.0046], ["Ge", 0.7045, 0.0467, 0.0017], ["Ge", 0.5324, 0.7286, 0.9974], ["Ge", 0.7483, 0.5073, 0.0013], ["O", 0.4904, 0.3227, 0.5293], ["O", 0.5108, 0.2708, 0.9605], ["Ca", 0.9466, 0.0318, 0.9429], ["O", 0.9274, 0.6871, 0.5312], ["Ca", 0.0645, 0.5596, 0.558], ["Ca", 0.2238, 0.4686, 0.8916], ["La", 0.6459, 0.4401, 0.7457], ["O", 0.5859, 0.2851, 0.7865], ["O", 0.1811, 0.6637, 0.6024], ["O", 0.1694, 0.8726, 0.5274], ["La", 0.3923, 0.1811, 0.914], ["La", 0.0894, 0.005, 0.5732], ["O", 0.2624, 0.9222, 0.6152], ["Ca", 0.6701, 0.3201, 0.846], ["La", 0.0827, 0.1196, 0.7401], ["O", 0.9421, 0.4158, 0.5344], ["La", 0.1879, 0.7677, 0.662], ["La", 0.3792, 0.3148, 0.8162], ["O", 0.7968, 0.4788, 0.6979], ["Ca", 0.9438, 0.5227, 0.7367], ["O", 0.1149, 0.5723, 0.7664], ["La", 0.3493, 0.8367, 0.9102], ["La", 0.0295, 0.7734, 0.8977], ["O", 0.4526, 0.0034, 0.8868], ["La", 0.5387, 0.8855, 0.6581], ["La", 0.5011, 0.6225, 0.8232], ["O", 0.6407, 0.2618, 0.7009], ["O", 0.4706, 0.4463, 0.4542], ["O", 0.2014, 0.7576, 0.4533], ["Ca", 0.3282, 0.2475, 0.5612], ["Ca", 0.5331, 0.9765, 0.5534], ["O", 0.9588, 0.2384, 0.9559], ["O", 0.3689, 0.8014, 0.6949], ["O", 0.7046, 0.8353, 0.6882], ["O", 0.9896, 0.6998, 0.6904], ["O", 0.8734, 0.3794, 0.432], ["O", 0.588, 0.6417, 0.7611], ["La", 0.2194, 0.4024, 0.7301], ["Ca", 0.4002, 0.6377, 0.7303], ["O", 0.5262, 0.7628, 0.948], ["O", 0.0112, 0.3356, 0.733], ["O", 0.0064, 0.5626, 0.4569], ["Ca", 0.8485, 0.2802, 0.6912], ["O", 0.9838, 0.7522, 0.8281], ["La", 0.1916, 0.6556, 0.8224], ["O", 0.4361, 0.8389, 0.5138], ["O", 0.2212, 0.6834, 0.8916], ["O", 0.042, 0.5103, 0.8653], ["O", 0.7905, 0.4744, 0.9543], ["O", 0.9571, 0.9578, 0.4545], ["O", 0.8574, 0.353, 0.8625], ["O", 0.2194, 0.4155, 0.5414], ["O", 0.6456, 0.5188, 0.8574], ["O", 0.1328, 0.1035, 0.4276], ["O", 0.7186, 0.2078, 0.4581], ["La", 0.8879, 0.5623, 0.6455], ["La", 0.8837, 0.923, 0.6777], ["Ca", 0.0837, 0.3102, 0.5067], ["O", 0.3999, 0.5743, 0.579], ["La", 0.8966, 0.9554, 0.8201], ["O", 0.2782, 0.2558, 0.4604], ["La", 0.0454, 0.7886, 0.7523], ["O", 0.3448, 0.749, 0.7868], ["Ca", 0.6757, 0.8215, 0.7498], ["O", 0.2674, 0.5537, 0.6804], ["O", 0.6132, 0.6336, 0.4272], ["O", 0.6873, 0.0059, 0.6212], ["O", 0.5302, 0.8119, 0.5929], ["O", 0.8967, 0.9405, 0.8884], ["O", 0.8282, 0.4738, 0.7858], ["Ca", 0.0175, 0.7735, 0.4813], ["O", 0.9538, 0.9091, 0.6125], ["O", 0.9256, 0.1019, 0.7001], ["La", 0.846, 0.5772, 0.8435], ["O", 0.3155, 0.9751, 0.9621], ["O", 0.5291, 0.9632, 0.7537], ["O", 0.2249, 0.4343, 0.9543], ["O", 0.8011, 0.2968, 0.6276], ["Ca", 0.6155, 0.7855, 0.4914], ["La", 0.4947, 0.2329, 0.4768], ["La", 0.6183, 0.2057, 0.6354], ["O", 0.4985, 0.2667, 0.8691], ["La", 0.4958, 0.1587, 0.7356], ["O", 0.1684, 0.9257, 0.8827], ["O", 0.9837, 0.1416, 0.5322], ["O", 0.8699, 0.8745, 0.7557], ["La", 0.1843, 0.0771, 0.8371], ["O", 0.0421, 0.4571, 0.6158], ["O", 0.3597, 0.0907, 0.7989], ["Ca", 0.8353, 0.0684, 0.4956], ["O", 0.6364, 0.6165, 0.5233], ["O", 0.6259, 0.6024, 0.9898], ["O", 0.6993, 0.9365, 0.8334], ["La", 0.7858, 0.8463, 0.5817], ["O", 0.7907, 0.7008, 0.8977], ["O", 0.3327, 0.5119, 0.8385], ["La", 0.2587, 0.4757, 0.6183], ["O", 0.7973, 0.7466, 0.4564], ["Ca", 0.9365, 0.3941, 0.9176], ["La", 0.0002, 0.3413, 0.8113], ["La", 0.3008, 0.953, 0.485], ["O", 0.1343, 0.9466, 0.7846], ["O", 0.7487, 0.0078, 0.9551], ["O", 0.2644, 0.1951, 0.7109], ["La", 0.4998, 0.9566, 0.8228], ["O", 0.243, 0.2541, 0.873], ["O", 0.4807, 0.0764, 0.6719], ["O", 0.3821, 0.0868, 0.5271], ["O", 0.1878, 0.29, 0.7891], ["Ca", 0.319, 0.9144, 0.7481], ["O", 0.7641, 0.6634, 0.6087], ["O", 0.5119, 0.7771, 0.8648], ["La", 0.3262, 0.7731, 0.5703], ["O", 0.7089, 0.9379, 0.5251], ["O", 0.5119, 0.0265, 0.453], ["O", 0.4103, 0.4409, 0.7531], ["La", 0.6933, 0.8781, 0.8997], ["O", 0.9829, 0.8377, 0.9637], ["O", 0.1279, 0.9238, 0.7052], ["O", 0.1141, 0.6358, 0.9808], ["O", 0.119, 0.1045, 0.9871], ["O", 0.992, 0.138, 0.8098], ["O", 0.3729, 0.8738, 0.4169], ["Ca", 0.5886, 0.6201, 0.585], ["La", 0.8183, 0.5468, 0.5039], ["Ca", 0.9607, 0.2915, 0.5886], ["O", 0.4076, 0.2627, 0.62], ["Ca", 0.4089, 0.4953, 0.5194], ["O", 0.1597, 0.1811, 0.5984], ["La", 0.2888, 0.1178, 0.6486], ["Ca", 0.6462, 0.5837, 0.9199]]}, "definitions": "The barrier for holes is the channel's valence edge less the insulator's, and that for electrons is the insulator's conduction edge less the channel's. By our own rule, the glass's valence edge passes over one filled level for every 20 anions, which in oxides usually puts it 0.2 to 0.7 eV under the highest, and with nitrogen can put it further. Its conduction edge passes over up to as many empty levels that are spread over fewer than ten atoms.", "run_times": ["r²SCAN and HSE06 on the channel's crystal in our DFT code (8 atoms): 44 s on 16 vCPUs (Intel Xeon).", "melt, quench and vibrations of the glass with PET-MAD, 6 runs (99 atoms): 762 to 4,415 s each on 4 vCPUs (AMD EPYC, Intel Xeon).", "r²SCAN relaxation of the glass in our DFT code, 6 runs (99 atoms): 246 to 858 s each on 16 vCPUs (AMD EPYC, Intel Xeon).", "levels of the glass in our DFT code, once with HSE06 and twice with dielectric-dependent PBE0, 6 runs (99 atoms): 327 to 1,084 s each on 16 vCPUs (AMD EPYC, Intel Xeon).", "melt and quench of the insulator on the channel with PET-MAD, 10 runs (219 atoms): 725 to 1,985 s each on 16 vCPUs (AMD EPYC, Intel Xeon).", "r²SCAN relaxation of the stack in our DFT code, 10 runs (219 atoms): 311 to 862 s each on 16 vCPUs (AMD EPYC, Intel Xeon)."]}